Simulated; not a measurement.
{"formula": "Ca2Cu2O5", "space_group": "Pna2_1", "property": "band gap under pressure", "method": {"name": "r²SCAN, from cells of slightly less and more volume with the shape and atoms relaxed, at 0 K", "program": "dft", "known_error": "In our tests of r²SCAN on nine mostly stiff crystals without moments, the gap's dE/d ln V was on average 1.0 eV from the measured one and its dE/dP 7 meV per GPa, though a soft crystal's error per GPa can be many times that."}, "notes": ["The remaining notes are on the crystal's structure and ground state.", "In our tests on oxides and fluorides of Cu or Ag that is beyond divalent, the gap in r²SCAN was typically 45 to 65% narrower than HSE06's, which may itself be too wide."], "caution": "Some of these results are doubtful; see the notes after them.", "structure": {"cell": {"a": 10.39, "b": 3.522, "c": 12.642}, "sites": [["Ca", "4a", 0.0465, 0.1789, 0], ["Ca", "4a", 0.2044, 0.1748, 0.3339], ["Cu", "4a", 0.0119, 0.356, 0.7167], ["Cu", "4a", 0.2372, 0.1389, 0.6206], ["O", "4a", 0.0584, 0.6747, 0.3476], ["O", "4a", 0.0814, 0.3344, 0.5821], ["O", "4a", 0.1245, 0.3666, 0.1679], ["O", "4a", 0.1671, 0.1567, 0.7556], ["O", "4a", 0.1924, 0.6755, 0.9903]], "relaxed_in": "r²SCAN", "starting_structure": "a calculated one from the Materials Project"}, "values": {"gap_slope_with_pressure_meV_per_GPa": 12.0, "gap_slope_with_log_volume_eV": -0.78, "least_direct_gap_slope_with_log_volume_eV": -0.69, "hydrostatic_bulk_modulus_GPa": 64.6}, "ground_state": {"method": "r²SCAN", "program": "dft", "energy_above_hull_meV_per_atom": 14, "band_gap_eV": 1.35, "magnetic_order": "none"}, "notes_on_the_results": {"notes": ["With 2% less and more volume (steps of 0.02 in ln V), and the shape and atoms relaxed, the pressure changes by +1.30 and −1.29 GPa, which is a bulk modulus of 64.6 GPa. Each 1% of volume changes a by 0.37%, b by 0.54% and c by 0.09%.", "The r²SCAN gap changes by +15 meV when squeezed and by −16 meV when stretched, so dE/d ln V is −0.78 eV and dE/dP is 12.0 meV per GPa.", "The least direct gap changes by +13 meV when squeezed and by −15 meV when stretched, so its dE/d ln V is −0.69 eV and its dE/dP is 10.7 meV per GPa.", "A slope of under 1 eV in the volume is within the method's error, so even its sign is unsure."]}, "run_times": {"this_property": ["r²SCAN relaxation in a fixed cell, 6 runs (36 atoms, 108 k-points): from 33 s (3 steps) to 2.4 min (4 steps) on 16 vCPUs, summing to 7.8 min.", "r²SCAN single point with band energies, 3 runs (36 atoms, 24 k-points): from 15 s (bands at 29 k-points) to 43 s (bands at 37 k-points) on 16 vCPUs, summing to 93 s.", "Together these used 2.5 vCPU-hours."]}}